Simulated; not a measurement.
{"material": "amorphous Y₀.₈Al₀.₂O₁.₅ on Si₃Ge", "family": "amorphous insulators on silicon, germanium and other cubic channels", "design": {"channel": "Si3Ge", "host": "Y", "guest": "Al", "share": 0.2, "nitrogen": 0}, "what": "one cell of amorphous Y₀.₈Al₀.₂O₁.₅", "formula": "Al8Y32O60", "method": "Quenched from the melt with the learned potential PET-MAD, which also gave the vibrations, and relaxed with its cell in r²SCAN (our DFT code). The gap with vibrations is from one snapshot, so its difference from the gap at rest is noisy. A gap is at Γ. It passes over one filled level for every 20 anions, and up to as many empty ones that are spread over fewer than ten atoms. The optical permittivity is from r²SCAN in VASP.", "check_against_measurements": {"summary": "This method failed its check, against internal photoemission from one group on 12 channels and photoemission from seven groups on silicon. Between channels, a change in the insulator's conduction edge over the channel's valence edge was 0.68 eV off (root mean square), where 0.5 was allowed and predicting no change gives 0.70. A change of insulator was 0.69 eV off for electrons, against 0.64, and 0.87 for holes, against 0.92. Without silica, both were about twice as far off as predicting no change. Against internal photoemission, the conduction edges of insulators other than silica lay 0.5 eV too low on silicon, on average, and 0.5 eV too high on germanium. Barriers for holes were 0.7 eV too high on average, and Al₂O₃'s and HfO₂'s on silicon 0.9 to 2.3 eV too high. Nine of the alloy channels weren't compared, SiGe among them. The channel's gap, which the barrier for electrons subtracts, is unchecked, as are the density, the permittivity and the bonds.", "properties": {}}, "caveats": ["By our own rule, a cell is partly crystallised if its cations' strongest Bragg peak is over half a perfect crystal's. Glassy ones have 0.15 to 0.4 of it, and some lie between.", "The hybrid's gaps of these glasses can miss those of real films by about 2 eV either way. Silica's is 9.9 eV against a measured 8.9 (Afanas'ev and Stesmans, 2000)."], "quench_ps": 14.1, "partly_crystallised": false, "density_g_cm3": 4.461, "optical_permittivity_zz": 3.466, "gap_ev": {"r2scan": 4.227, "hse06": 5.192, "dielectric_dependent_pbe0": 6.27, "dielectric_dependent_pbe0_with_vibrations": 6.136}, "cations": {"Al": {"anions_around": 4.0, "median_bond_angstrom": 1.768}, "Y": {"anions_around": 6.0, "median_bond_angstrom": 2.278}}, "largest_force_left_ev_angstrom": 0.033, "structure_from_learned_potential": {"lattice_angstrom": [[11.43, 0.0, 0.0], [0.0, 11.43, 0.0], [0.0, 0.0, 11.43]], "sites_fractional": [["Al", 0.0056, 0.4506, 0.0014], ["O", 0.1229, 0.437, 0.8997], ["O", 0.3672, 0.9722, 0.1086], ["Y", 0.4403, 0.6729, 0.0608], ["Y", 0.9247, 0.1439, 0.1098], ["Y", 0.6635, 0.4695, 0.1028], ["Y", 0.5874, 0.1708, 0.0264], ["Y", 0.3868, 0.5351, 0.6081], ["O", 0.9396, 0.3153, 0.0201], ["O", 0.5094, 0.416, 0.512], ["O", 0.6816, 0.4294, 0.7418], ["Y", 0.7027, 0.9096, 0.0786], ["O", 0.6604, 0.1771, 0.5075], ["Y", 0.3947, 0.9851, 0.9164], ["O", 0.4495, 0.407, 0.769], ["Y", 0.2406, 0.0979, 0.6539], ["Y", 0.4582, 0.4484, 0.3292], ["O", 0.5975, 0.9835, 0.9326], ["Al", 0.368, 0.1719, 0.4365], ["Y", 0.1753, 0.6496, 0.2382], ["O", 0.4814, 0.094, 0.373], ["O", 0.2418, 0.0886, 0.4559], ["Y", 0.9122, 0.4074, 0.3205], ["O", 0.6261, 0.8987, 0.6979], ["Y", 0.637, 0.6941, 0.32], ["Al", 0.2062, 0.3969, 0.3997], ["O", 0.6202, 0.8639, 0.4216], ["O", 0.2729, 0.5118, 0.3214], ["Y", 0.7987, 0.5106, 0.616], ["Al", 0.8987, 0.6852, 0.4055], ["Al", 0.0841, 0.8904, 0.8369], ["O", 0.8671, 0.9645, 0.1511], ["Y", 0.9945, 0.9452, 0.5829], ["O", 0.0816, 0.3265, 0.3475], ["Al", 0.9432, 0.8947, 0.2622], ["Y", 0.8962, 0.6917, 0.8297], ["O", 0.4818, 0.6733, 0.683], ["Y", 0.0868, 0.3825, 0.7128], ["O", 0.7878, 0.7669, 0.9766], ["O", 0.7825, 0.1321, 0.9683], ["Y", 0.7546, 0.0095, 0.7999], ["O", 0.4175, 0.1821, 0.949], ["O", 0.0881, 0.0679, 0.1847], ["O", 0.8534, 0.2233, 0.2697], ["O", 0.5376, 0.5668, 0.196], ["Y", 0.1017, 0.6283, 0.569], ["Y", 0.5638, 0.2882, 0.6364], ["O", 0.7129, 0.1833, 0.739], ["O", 0.355, 0.508, 0.9856], ["O", 0.5879, 0.5837, 0.9383], ["O", 0.185, 0.445, 0.5479], ["O", 0.4151, 0.1741, 0.5856], ["Y", 0.5912, 0.7432, 0.815], ["O", 0.8158, 0.9957, 0.6032], ["O", 0.6181, 0.0572, 0.179], ["Y", 0.7394, 0.8171, 0.564], ["Y", 0.3203, 0.3369, 0.8992], ["O", 0.3234, 0.7928, 0.2892], ["O", 0.3825, 0.9867, 0.7234], ["O", 0.4789, 0.6343, 0.4179], ["O", 0.2696, 0.6889, 0.5197], ["O", 0.2537, 0.7171, 0.0782], ["O", 0.0572, 0.5458, 0.1135], ["O", 0.2324, 0.6166, 0.7291], ["O", 0.0147, 0.5886, 0.3807], ["O", 0.328, 0.3032, 0.3758], ["Y", 0.2069, 0.6151, 0.9188], ["O", 0.9718, 0.5562, 0.6911], ["Y", 0.8426, 0.1972, 0.5817], ["Al", 0.374, 0.748, 0.4264], ["O", 0.4133, 0.7858, 0.8908], ["Y", 0.6614, 0.1819, 0.318], ["O", 0.2181, 0.2535, 0.7583], ["Y", 0.3313, 0.8009, 0.6865], ["O", 0.8853, 0.5389, 0.9537], ["O", 0.7641, 0.6341, 0.463], ["O", 0.9809, 0.9673, 0.3893], ["Y", 0.1893, 0.9157, 0.1126], ["O", 0.1523, 0.9012, 0.6929], ["O", 0.6285, 0.3498, 0.953], ["Y", 0.4679, 0.9388, 0.2612], ["O", 0.7497, 0.6861, 0.7095], ["O", 0.5901, 0.3237, 0.2115], ["O", 0.1827, 0.9655, 0.9275], ["O", 0.0663, 0.7488, 0.8986], ["Y", 0.0824, 0.1315, 0.368], ["O", 0.8428, 0.7719, 0.2897], ["O", 0.9142, 0.3165, 0.7175], ["Al", 0.573, 0.4578, 0.8496], ["O", 0.5738, 0.8004, 0.1663], ["O", 0.0342, 0.1341, 0.5693], ["Y", 0.8032, 0.3041, 0.8672], ["O", 0.802, 0.5411, 0.212], ["O", 0.9476, 0.7622, 0.5318], ["O", 0.0477, 0.7978, 0.1971], ["Y", 0.5248, 0.0015, 0.5619], ["O", 0.4007, 0.8726, 0.5128], ["O", 0.9355, 0.9137, 0.7938], ["Y", 0.9045, 0.6724, 0.1117], ["O", 0.8344, 0.3733, 0.4857]]}, "structure_after_r2scan": {"lattice_angstrom": [[11.485, 0.19, -0.145], [0.19, 11.448, -0.096], [-0.145, -0.096, 11.389]], "sites_fractional": [["Al", 0.0081, 0.4477, 0.9987], ["O", 0.1231, 0.428, 0.8972], ["O", 0.3595, 0.969, 0.11], ["Y", 0.4403, 0.6745, 0.0567], ["Y", 0.9225, 0.1452, 0.1107], ["Y", 0.6603, 0.4653, 0.1055], ["Y", 0.589, 0.1732, 0.0267], ["Y", 0.3837, 0.533, 0.6124], ["O", 0.9355, 0.3206, 0.027], ["O", 0.506, 0.4174, 0.5127], ["O", 0.6796, 0.4326, 0.7428], ["Y", 0.6982, 0.9071, 0.0834], ["O", 0.6673, 0.1945, 0.503], ["Y", 0.3941, 0.9888, 0.9215], ["O", 0.4483, 0.4065, 0.7666], ["Y", 0.24, 0.0956, 0.6501], ["Y", 0.4564, 0.45, 0.3297], ["O", 0.6004, 0.9873, 0.9342], ["Al", 0.3714, 0.1732, 0.4383], ["Y", 0.1764, 0.6532, 0.2381], ["O", 0.485, 0.0896, 0.3789], ["O", 0.2457, 0.0937, 0.4526], ["Y", 0.9134, 0.4058, 0.3224], ["O", 0.6297, 0.8985, 0.7003], ["Y", 0.6328, 0.6913, 0.3216], ["Al", 0.2076, 0.396, 0.3968], ["O", 0.6142, 0.8605, 0.4254], ["O", 0.2702, 0.5105, 0.3207], ["Y", 0.7989, 0.5107, 0.6198], ["Al", 0.8981, 0.6842, 0.4038], ["Al", 0.0853, 0.8937, 0.8329], ["O", 0.8581, 0.9721, 0.1582], ["Y", 0.9932, 0.9454, 0.5796], ["O", 0.0851, 0.324, 0.3437], ["Al", 0.9401, 0.8928, 0.2609], ["Y", 0.9018, 0.6962, 0.8287], ["O", 0.483, 0.6681, 0.6903], ["Y", 0.0836, 0.3778, 0.706], ["O", 0.7885, 0.769, 0.9737], ["O", 0.7827, 0.1375, 0.9677], ["Y", 0.7556, 0.0122, 0.8015], ["O", 0.4177, 0.1829, 0.952], ["O", 0.0854, 0.0655, 0.1821], ["O", 0.8547, 0.222, 0.2742], ["O", 0.5354, 0.5648, 0.1968], ["Y", 0.1029, 0.6279, 0.571], ["Y", 0.564, 0.2883, 0.636], ["O", 0.7151, 0.1855, 0.7378], ["O", 0.3573, 0.508, 0.9804], ["O", 0.5887, 0.5847, 0.9405], ["O", 0.1854, 0.4444, 0.5461], ["O", 0.4185, 0.1715, 0.589], ["Y", 0.5974, 0.7436, 0.8184], ["O", 0.814, 0.9974, 0.5993], ["O", 0.6085, 0.0548, 0.1782], ["Y", 0.7423, 0.8175, 0.5653], ["Y", 0.3221, 0.3363, 0.8945], ["O", 0.3183, 0.7955, 0.2931], ["O", 0.3801, 0.9846, 0.7279], ["O", 0.4784, 0.6355, 0.4156], ["O", 0.2694, 0.6859, 0.5217], ["O", 0.2537, 0.7151, 0.0772], ["O", 0.0643, 0.5485, 0.1052], ["O", 0.2333, 0.6172, 0.7333], ["O", 0.0158, 0.5888, 0.376], ["O", 0.3329, 0.3038, 0.3748], ["Y", 0.1989, 0.6077, 0.9228], ["O", 0.9751, 0.5562, 0.6894], ["Y", 0.8435, 0.1995, 0.5831], ["Al", 0.37, 0.7473, 0.4305], ["O", 0.4228, 0.792, 0.8946], ["Y", 0.6633, 0.1767, 0.3171], ["O", 0.2212, 0.2528, 0.752], ["Y", 0.3309, 0.7978, 0.6952], ["O", 0.8932, 0.5428, 0.9459], ["O", 0.7676, 0.633, 0.4607], ["O", 0.9881, 0.964, 0.387], ["Y", 0.1849, 0.9117, 0.1066], ["O", 0.151, 0.8992, 0.6905], ["O", 0.6249, 0.3504, 0.9504], ["Y", 0.4635, 0.9377, 0.2619], ["O", 0.753, 0.687, 0.7088], ["O", 0.5931, 0.3196, 0.2088], ["O", 0.183, 0.9689, 0.9242], ["O", 0.0712, 0.7547, 0.8946], ["Y", 0.0819, 0.1298, 0.3666], ["O", 0.842, 0.7729, 0.2879], ["O", 0.9126, 0.3179, 0.7227], ["Al", 0.5695, 0.4608, 0.8484], ["O", 0.5713, 0.7985, 0.1664], ["O", 0.0358, 0.1334, 0.5688], ["Y", 0.8008, 0.3072, 0.8684], ["O", 0.8025, 0.5386, 0.2088], ["O", 0.9462, 0.7628, 0.5315], ["O", 0.0426, 0.7971, 0.1896], ["Y", 0.517, 0.9931, 0.5671], ["O", 0.3944, 0.8685, 0.5222], ["O", 0.936, 0.9201, 0.7925], ["Y", 0.9024, 0.6667, 0.1111], ["O", 0.8491, 0.3762, 0.4904]]}, "run_times": ["r²SCAN and HSE06 on the channel's crystal in our DFT code (8 atoms): 120 s on 16 vCPUs (Intel Xeon).", "melt, quench and vibrations of the glass with PET-MAD, 6 runs (100 atoms): 1,628 to 1,835 s each on 4 vCPUs (AMD EPYC, Intel Xeon).", "r²SCAN relaxation of the glass in our DFT code, 6 runs (100 atoms): 88 to 340 s each on 16 vCPUs (AMD EPYC, Intel Xeon).", "levels of the glass in our DFT code, once with HSE06 and twice with dielectric-dependent PBE0, 6 runs (100 atoms): 212 to 380 s each on 16 vCPUs (AMD EPYC, Intel Xeon).", "melt and quench of the insulator on the channel with PET-MAD, 10 runs (219 atoms): 680 to 1,261 s each on 16 vCPUs (AMD EPYC, Intel Xeon).", "r²SCAN relaxation of the stack in our DFT code, 10 runs (219 atoms): 130 to 404 s each on 16 vCPUs (AMD EPYC, Intel Xeon)."]}